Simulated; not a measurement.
{"title": "CF₃• breaking the last Si–O back bond of (*O)SiF₃, from the O side, on α-quartz SiO₂(0001) with 9.7 F per nm² (after 1 HF)", "sort": "a radical's attack on the last back bond", "process": "chemical etching, by neutral molecules or atoms in a vacuum, with no ions, light or solvent", "equation": "(*O)SiF₃ + CF₃(g) → *OCF₃ + SiF₃(g)", "notation": "A star marks an atom that is bound to the rest of the solid, a dot a dangling bond, and (g) one molecule or atom in the gas.", "surface": "α-quartz SiO₂(0001) with 9.7 F per nm². The surface had already been through (*O)₂SiF₂ + HF(g) → (*O)SiF₃ + *OH. Each earlier step gave the lowest such product that a search found, whatever its barrier.", "molecules": ["CF₃, trifluoromethyl radical"], "series": [{"series": "A radical breaks one of a surface atom's bonds (the surface: α-quartz SiO₂(0001) with 9.7 F per nm²; the site: 1; the bond: to *O (a back bond); the atom's end groups: F₃; the atom's bonds to the solid: 1; the atom that the radical attacks: its neighbour; the earlier steps: 1 × HF)", "what_changes": "the etchant", "here": "CF₃"}, {"series": "A radical breaks one of a surface atom's bonds (the etchant: CF₃; the surface: α-quartz SiO₂(0001) with 9.7 F per nm²; the site: 1; the bond: to *O (a back bond); the atom's end groups: F₃; the atom's bonds to the solid: 1; the earlier steps: 1 × HF)", "what_changes": "the atom that the radical attacks", "here": "its neighbour"}, {"series": "A radical breaks one of a surface atom's bonds (the etchant: CF₃; the atom's end groups: F₃; the atom's bonds to the solid: 1; the atom that the radical attacks: its neighbour; the earlier steps: 1 × HF; the kind of bond: one to the solid)", "what_changes": "the surface and its site", "here": "α-quartz SiO₂(0001) with 9.7 F per nm²; site 1; (*O)SiF₃; bond to *O (a back bond)"}, {"series": "A radical breaks one of a surface atom's bonds (the etchant: CF₃; the surface: α-quartz SiO₂(0001) with 9.7 F per nm²; the site: 1; the atom's end groups at first: F₂; the atom that the radical attacks: its neighbour; the kind of bond: one to the solid; the earlier steps' gas: HF)", "what_changes": "the number of earlier steps on that atom", "here": "1, (*O)SiF₃, bond to *O (a back bond)"}], "method": {"slab": "The slab was cut from the bulk crystal, with five planes of Si. Its lowest layers are held at the bulk's places, and their cut bonds are capped with OH. Its top was annealed with the learned potential PET-MAD-S 1.6, and r²SCAN+rVV10 then chose among several forms. For this record DFT relaxed all but the 56 held atoms of the slab's 135 (Si₃₅H₁₅O₇₀F₁₅), in a periodic cell of 12.88 by 12.88 Å at 120° (1.44 nm²) that is 25 Å high. The cell's sides and the held atoms' places were set beforehand, with our DFT code, another plane-wave PAW code.", "dft": "Plane-wave PAW DFT in VASP 6.6.1, with a cutoff of 500 eV, the Γ point alone, Gaussian smearing of 0.01 eV and a dipole correction. Each gas is one molecule in a box, at the same cutoff. The PAW datasets are VASP's C_GW_new, F_GW_new, H_GW, O_GW_new and Si, whose projectors are applied in real space on slabs. Structures were converged on r²SCAN+rVV10's own forces, to 0.03 eV/Å unless a doubt says otherwise, by our optimiser, in which a learned potential only chooses the next point. Each energy is then a single point from a fresh start, with its total moment held at a whole number. Where a closed shell on a slab had orbitals that polarise easily, or a narrow gap, a start with opposed moments was tried too, and a triplet if that won, if the gap was narrow or, in r²SCAN+rVV10, if one atom had filled and empty levels close together. A molecule with a small gap was tried at other total moments. Other methods began from r²SCAN+rVV10's moments, and on a slab kept an open shell's total. The lowest state is given, and that search can miss a lower one. The values in HSE06-D3(BJ), rev-vdW-DF2 and RPBE are such single points on r²SCAN+rVV10's structures, and not those methods' own minima or saddles. RPBE has no dispersion term, so can put a state that dispersion binds, as it does a large adsorbed molecule, far too high. The values on a finer k-mesh are single points on the same structures. Short launches in RPBE start each run, seed its spins, and print the charges of r²SCAN+rVV10's orbitals, which they then hold still. Their energies and forces, of which VASP can warn, aren't used. HSE06's exact exchange is on VASP's coarser grid (PRECFOCK = Fast), which by an estimate puts about 1% of such cases off by 0.02 to 0.05 eV, or over 10% of a small value.", "search": "Paths were searched with the potential PET-MAD (PET-MAD-S 1.6, learned from r²SCAN without spin), with D3(BJ) added. From 1 choice of reacting atoms it relaxed 105 poses with the bonds half made, tried to climb from 11 of them to saddles, and drove the bonds from 10 other starts, and found 20 paths, repeats included. One of the lowest paths was then tried in DFT. A path, or another reaction altogether, may exist. Beside those counts, a second search from 31 new starts, with another learned potential, offered DFT one further path. Paths that begin after some other reaction were refused. The lowest product was also sought by a second search, from new starts. In a further try DFT led the etchant to the bond along 5 open lines, which PET-MAD had helped to choose. On a line, one of the etchant's atoms was held near points 0.2 Å apart while the rest relaxed roughly, and was then let go. Saddles were sought freely from the humps of any line that ended as asked. Of 5 starts, none gave the step's new bonds with no other change, and none took the etchant to another atom or bond.", "zero_point_terms": "They are harmonic, from the vibrations of 10 atoms at and around the reacting bonds, with all the others held. DFT's are from central differences of 0.03 Å, which soften the turning of an X–H, so that a free H₂'s or HF's reads up to about 200i cm⁻¹. "}, "known_errors": ["For five abstractions of H from silanes and germane by H or Br atoms in the gas, whose measured activation energies are 0.03 to 0.22 eV, r²SCAN+rVV10 and HSE06-D3(BJ) gave no barrier, and CCSD(T) on r²SCAN+rVV10's paths was 67% too low, so all missed our mark. The highest step of one atom's removal didn't predict the measured activation energies of eight whole etches of Si and SiO₂, and missed our mark. Three of those, all by halogens or their atoms, had a stage for which no path to a stable product was found, and the other five were off by 0.8 eV on average (about 80%). These checks, and any counts of repeated searches, are from calculations in our DFT code, another code. The quickest 26 of 28 steps that were searched afresh in both codes had the same sort of outcome, though in one a search found only a part of the path. Their r²SCAN+rVV10 barriers and other energies differed by a mean 0.018 eV (under 2%), and by at most 0.05 eV but for two reaction energies (0.13 and 0.28 eV), whose searches probably found different products. The other 2 weren't compared.", "In a random 44 steps with a whole barrier, a harder search from another seed moved that by a mean 0.04 eV (3%), and lowered no highest saddle by over 0.05 eV, but in two it found only a barrier 0.3 or 0.5 eV (5 or 48%) higher. Of eight with a partial or stray path, it lowered one by 1.05 eV (75% of those barriers' mean). Of 11 with no barrier, it gave a saddle in one. ", "Energies are electronic ones, extrapolated to no smearing, with no zero-point, thermal or entropy terms and no spin–orbit coupling. They hold for this slab and coverage, and the slab's size wasn't varied for this case.", "A surface that earlier steps prepared may not be in its lowest form. ", "So the lack of a path doesn't show that this step is hard."], "doubts": ["Semilocal DFT spreads an unpaired electron too widely, which usually lowers a radical's barriers, and can remove them."], "reacting_bonds": {"mechanism_searched": "The radical binds to O, and the bond parts. An attack on the bond's other atom is another step.", "where_the_product's_search_began": "directly", "bonds_to_form": ["O78–C136"], "bonds_to_break": ["Si85–O78"]}, "outcome": "No path for this step was found, so the barrier is unknown. The search ended thus: “The search hadn't ended after 271 DFT calculations.” The product is the lowest that a separate search with the potential found, relaxed by DFT.", "values": [{"quantity": "barrier", "definition": "No path was found.", "eV": null}, {"quantity": "adsorption energy", "definition": "The energy of the adsorbed complex less that of the reactants apart. It's negative where the gas binds, before it reacts. Only places near the reacting sites were searched.", "eV": {"r²SCAN+rVV10": -0.19, "HSE06-D3(BJ)": -0.11, "rev-vdW-DF2": -0.13, "RPBE": 0.13, "r²SCAN+rVV10 on a finer k-mesh": -0.19}, "agreement": "The slab's 3 methods with dispersion agree on the sign, and span 0.08 eV, or 42% of r²SCAN+rVV10's value. RPBE, without dispersion, has the opposite sign to r²SCAN+rVV10.", "zero_point_term_to_add_eV": {"r²SCAN+rVV10": 0.02}}, {"quantity": "reaction energy", "definition": "The energy of the products apart less that of the reactants apart. It's negative where the step releases energy.", "eV": {"r²SCAN+rVV10": 1.57, "HSE06-D3(BJ)": 1.57, "rev-vdW-DF2": 1.32, "RPBE": 1.28, "r²SCAN+rVV10 on a finer k-mesh": 1.57}, "agreement": "The slab's 3 methods with dispersion agree on the sign, and span 0.25 eV, or 16% of r²SCAN+rVV10's value. RPBE, without dispersion, has the same sign as r²SCAN+rVV10.", "zero_point_term_to_add_eV": {"r²SCAN+rVV10": 0.01}}], "states": {"about": "All of these are r²SCAN+rVV10's, unless a key names another method. An atom's number is its place in the cell, and a bonded neighbour is any atom within about 1.3 times the sum of the covalent radii, which at a saddle can be a mere contact. Energies count from the surface before the step, with any arriving gas far away. An atom's moment is that within its Voronoi cell. A slab's gap and edges are those of the whole thin slab at its k-points, surface states and underside included, so they aren't the material's own. Where a molecule has no bound empty level, its LUMO is a state of its box. The dipole is the whole cell's, and is positive where its positive end is on top. Bader's charges are from VASP's smooth valence density, in basins that critic2 found, and in tests lay up to 0.23 e from those of our DFT code (about 6% of Si's, and 10% of H's). ", "in_order": [{"state": "the surface before the step", "is": "a minimum", "lengths_Å": {"Si85–O78": 1.59}, "bonded_neighbours_Å": {"O78": "Si85 1.59, Si66 1.61", "Si85": "F133 1.56, F134 1.57, F120 1.58, O78 1.59"}, "bader_charges_e": {"O78": -1.62, "Si85": 3.29}, "gap_eV": {"r²SCAN+rVV10": 6.56, "HSE06-D3(BJ)": 7.74}, "band_edges_from_the_vacuum_eV": {"r²SCAN+rVV10": {"highest_filled": -9.24, "lowest_empty": -2.67}, "HSE06-D3(BJ)": {"highest_filled": -10.19, "lowest_empty": -2.46}}, "dipole_e_Å": -0.73, "angles_deg": {"Si85–O78–Si66": 168}}, {"state": "the arriving gas", "is": "a molecule of CF₃", "bonded_neighbours_Å": {"C136": "F137 1.32, F138 1.32, F139 1.32"}, "bader_charges_e": {"C136": 1.97}, "moments_muB": {"molecule": 1.0, "C136": 0.73}, "homo_lumo_gap_eV": {"r²SCAN+rVV10": 3.85, "HSE06-D3(BJ)": 4.78}}, {"state": "the adsorbed complex", "is": "a minimum off the path, the lowest that was found with the gas whole, which may lie at another site", "energy_eV": -0.19, "lengths_Å": {"C136–F123": 2.96, "F139–Si86": 3.39}, "bonded_neighbours_Å": {"Si86": "F121 1.56, F127 1.58, O79 1.60, O71 1.61", "F123": "Si88 1.57", "C136": "F138 1.32, F137 1.32, F139 1.33", "F139": "C136 1.33"}, "bader_charges_e": {"Si86": 3.27, "F123": -0.83, "C136": 1.97, "F139": -0.66, "sum over the atoms from the gas": 0.01}, "moments_muB": {"cell": 1.0, "C136": 0.71}, "gap_eV": {"r²SCAN+rVV10": 3.76, "HSE06-D3(BJ)": 4.8}, "dipole_e_Å": -0.77}, {"state": "the surface after the step", "is": "a minimum", "lengths_Å": {"O78–C136": 1.33}, "bonded_neighbours_Å": {"O78": "C136 1.33, Si66 1.64", "C136": "O78 1.33, F137 1.33, F138 1.34, F139 1.36"}, "bader_charges_e": {"O78": -1.42, "C136": 2.56}, "gap_eV": {"r²SCAN+rVV10": 6.51, "HSE06-D3(BJ)": 7.68}, "band_edges_from_the_vacuum_eV": {"r²SCAN+rVV10": {"highest_filled": -9.16, "lowest_empty": -2.65}, "HSE06-D3(BJ)": {"highest_filled": -10.11, "lowest_empty": -2.43}}, "dipole_e_Å": -0.71}, {"state": "the leaving gas", "is": "a molecule of SiF₃", "bonded_neighbours_Å": {"Si85": "F133 1.58, F134 1.58, F120 1.58"}, "bader_charges_e": {"Si85": 2.51}, "moments_muB": {"molecule": 1.0, "Si85": 0.77}, "homo_lumo_gap_eV": {"r²SCAN+rVV10": 3.09, "HSE06-D3(BJ)": 3.75}}]}, "structures": {"about": "Positions in Å of the reacting groups and the atoms that hold them, with the vacuum along +z. The minima and saddles are r²SCAN+rVV10's. The slab is periodic in its plane, so two bonded atoms may be printed a cell apart.", "the surface before the step": "Si66 -2.30 12.14 12.49; O78 -2.56 11.17 13.75; Si85 -2.98 10.49 15.12; F120 -4.46 10.83 15.52; F133 -2.06 10.98 16.29; F134 -2.86 8.93 14.99", "the surface after the step": "Si66 -2.32 12.08 12.52; O78 -2.59 10.90 13.63; C136 -2.82 10.73 14.92; F137 -2.63 9.45 15.24; F138 -2.05 11.49 15.70; F139 -4.11 11.02 15.26"}, "notes_on_the_results": {"doubts": ["Its highest filled level lies at its back."]}, "run_times": ["search for the lowest product with the learned potential PET-MAD and D3(BJ), 2 runs (135 to 139 atoms): 376 to 502 s each on 16 vCPUs (AMD EPYC, Intel Xeon).", "r²SCAN+rVV10 relaxation in VASP, with the learned potential PET-MAD choosing the steps (133 atoms): 1,126 s on 16 vCPUs (AMD EPYC).", "r²SCAN+rVV10 single point in VASP, after a rough start in RPBE, 15 runs (133 to 139 atoms): 331 to 968 s each on 32 vCPUs (AMD EPYC, Intel Xeon).", "r²SCAN+rVV10 relaxation of a molecule in VASP, with the learned potential PET-MAD choosing the steps, 4 runs (2 to 4 atoms): 112 to 1,987 s each on 8 vCPUs (AMD EPYC, Intel Xeon).", "r²SCAN+rVV10 single point of a molecule in VASP, after a rough start in RPBE, 6 runs (2 to 4 atoms): 94 to 433 s each on 8 vCPUs (AMD EPYC, Intel Xeon).", "r²SCAN+rVV10 relaxation in VASP, with the learned potential PET-MAD choosing the steps, 11 runs (135 to 139 atoms): 339 to 4,164 s each on 32 vCPUs (AMD EPYC, Intel Xeon).", "relaxations with the learned potential PET-MAD and D3(BJ) (135 atoms): 573 s on 8 vCPUs (AMD EPYC).", "search for the step's paths with the learned potential PET-MAD and D3(BJ) (139 atoms): 1,617 s on 16 vCPUs (Intel Xeon).", "starts for a second search with the learned potential PET-MAD and D3(BJ) (139 atoms): 722 s on 8 vCPUs (AMD EPYC).", "searches for saddles and their ends with a learned potential, and not DFT (139 atoms): 57 s on one shared H100.", "single points on a second search's paths with the learned potential PET-MAD and D3(BJ) (139 atoms): 268 s on 4 vCPUs (AMD EPYC).", "r²SCAN+rVV10 search for saddles and their ends in VASP, with the learned potential PET-MAD choosing the steps (139 atoms): 86,652 s on 32 vCPUs (AMD EPYC).", "first guesses at the step's saddles with the learned potential PET-MAD and D3(BJ) (139 atoms): 652 s on 16 vCPUs (Intel Xeon).", "relaxations with a learned potential, and not DFT (135 atoms): 66 s on one shared H100.", "checks of the proposed structures with the learned potential PET-MAD and D3(BJ) (139 atoms): 35 s on 8 vCPUs (Intel Xeon).", "rev-vdW-DF2 single point of a molecule in VASP, after a rough start in RPBE, 2 runs (4 atoms): 273 to 278 s each on 8 vCPUs (AMD EPYC).", "RPBE single point of a molecule in VASP, after a rough start in RPBE, 2 runs (4 atoms): 96 to 124 s each on 8 vCPUs (AMD EPYC).", "HSE06-D3(BJ) single point of a molecule in VASP, after a rough start in RPBE, 2 runs (4 atoms): 142 to 286 s each on 8 vCPUs (AMD EPYC).", "rev-vdW-DF2 single point in VASP, after a rough start in RPBE, 3 runs (135 to 139 atoms): 209 to 375 s each on 16 vCPUs (AMD EPYC, Intel Xeon).", "RPBE single point in VASP, after a rough start in RPBE, 3 runs (135 to 139 atoms): 178 to 369 s each on 16 vCPUs (AMD EPYC, Intel Xeon).", "HSE06-D3(BJ) single point in VASP, after a rough start in RPBE, 3 runs (135 to 139 atoms): 546 to 1,120 s each on 32 vCPUs (AMD EPYC, Intel Xeon).", "r²SCAN+rVV10 force constants by finite differences in VASP, 3 runs (135 to 139 atoms): 3,487 to 9,490 s each on 32 vCPUs (AMD EPYC, Intel Xeon).", "r²SCAN+rVV10 force constants by finite differences in VASP, 2 runs (4 atoms): 1,974 to 4,226 s each on 8 vCPUs (AMD EPYC).", "search for open lines to the bond with the learned potential PET-MAD and D3(BJ) (139 atoms): 1,278 s on 16 vCPUs (Intel Xeon).", "r²SCAN+rVV10 search for a direct attack in VASP, with the learned potential PET-MAD choosing the steps, 5 runs (139 atoms): 10,666 to 26,778 s each on 32 vCPUs (AMD EPYC, Intel Xeon)."]}